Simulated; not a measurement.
{"formula": "Ag3(PO4)2", "space_group": "P-1", "property": "altermagnetism and spin splitting", "method": {"name": "r²SCAN", "program": "dft", "known_error": "Its classing of a given order agreed with a second analysis for all 137 antiferromagnets in our tests, so it is as sure as the calculated order and structure."}, "notes": ["These values belong to the calculated collinear order, which may well not be the real one, and another order would have others.", "The remaining notes are on the crystal's structure and ground state.", "Without a U, r²SCAN can turn an insulating oxide or halide with moments into a metal.", "r²SCAN can give a metal moments that are too large, or that the real one lacks, and can choose the wrong order."], "caution": "The crystal's structure or ground state is in some doubt; see the notes after the results.", "values": {"is_altermagnet": false, "largest_spin_moment_within_a_sphere_μB": 0.35}, "structure": {"cell": {"a": 4.988, "b": 5.794, "c": 6.541, "alpha": 75.61, "beta": 85.4, "gamma": 68.77}, "sites": [["Ag", "1a", 0, 0, 0], ["Ag", "2i", 0.2953, 0.2545, 0.3114], ["P", "2i", 0.3688, 0.337, 0.7815], ["O", "2i", 0.1933, 0.6094, 0.677], ["O", "2i", 0.239, 0.2332, -0.003], ["O", "2i", 0.3273, 0.675, 0.1716], ["O", "2i", 0.3719, 0.1512, 0.6449]], "relaxed_in": "r²SCAN", "starting_structure": "a calculated one from the Open Quantum Materials Database"}, "ground_state": {"method": "r²SCAN", "program": "dft", "energy_above_hull_meV_per_atom": 24, "magnetic_order": "antiferromagnetic", "kind_of_order_is_decided_in_this_method": false}, "notes_on_the_results": {"notes": ["In the calculated order, spins are opposed in all of the Ag2–Ag2 pairs at 3.43 Å and in all of the Ag1–Ag2 pairs at 3.47 Å. An element's sites are numbered as they come in the structure. The real crystal's pattern can be another.", "It isn't an altermagnet, since a translation takes one spin's atoms to the other's, which makes the two spins' bands the same at every k-point. None of the orders that were searched is one.", "The remaining notes are on the crystal's structure and ground state.", "The magnetic order is undecided, since the lowest states are too close to rank with confidence."]}}